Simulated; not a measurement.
{"formula": "Cd2Pd3O8", "space_group": "R-3m", "property": "refractive index and optical absorption", "method": {"name": "r²SCAN by independent particles, moved to HSE06's gap, without excitons, local fields, phonons or spin–orbit coupling", "program": "dft", "known_error": "In our tests on 54 crystals with direct gaps over 1.2 eV, it missed the refractive index measured below the gap by 3% on average, while Abbe numbers were about a quarter too high, and absorption near the edge was often only half the measured."}, "notes": ["If this gap lies between the filled and the empty d levels of Pd, excitations within that shell can absorb light far below it.", "The onsets share the error of HSE06's gap. We have no test on such crystals, and in our tests on nine compounds of Pd, Pt or Ir without moments, none an oxide, fluoride or chloride, HSE06 missed the measured gap by 0.3 eV on average, either way.", "Coordinates of k are in the reciprocal axes of the conventional cell.", "The remaining notes are on the crystal's structure and ground state.", "The gap of an oxide of Zn, Cd, In or tetravalent Sn in r²SCAN is often half the real one."], "caution": "The crystal's structure or ground state is in some doubt; see the notes after the results.", "structure": {"cell": {"a": 6.073, "c": 15.314}, "sites": [["Cd", "6c", 0, 0, 0.3548], ["Pd", "9d", 0.5, 0, 0.5], ["O", "6c", 0, 0, 0.1021], ["O", "18h", 0.1497, 0.8503, 0.2391]], "relaxed_in": "r²SCAN", "starting_structure": "a guess, made by putting other elements into another crystal's structure, and relaxing or resizing it with learned potentials"}, "values": {"refractive_index_at_long_wavelengths": 2.56, "electronic_permittivity": 6.57, "refractive_index_at_589_nm": 2.76, "refractive_index_at_589_nm_by_polarisation": {"across c": 2.82, "along c": 2.65}, "birefringence_at_long_wavelengths": 0.157, "birefringence_at_589_nm": 0.164, "abbe_number": null, "onset_of_direct_absorption_at_1_per_μm_eV": 2.77, "onset_above_band_gap_eV": 0.2, "onset_of_direct_absorption_at_10_per_μm_eV": 3.32, "direct_absorption_at_589_nm_per_μm": 0, "efficiency_of_an_ideal_solar_cell_0.5_μm_thick_by_direct_absorption_percent": 6.5}, "ground_state": {"method": "r²SCAN", "program": "dft", "energy_above_hull_meV_per_atom": 0, "magnetic_order": "none"}, "notes_on_the_results": {"notes": ["Every transition is moved up by 1.30 eV, which makes the least direct gap 2.74 eV, as in HSE06. The band gap in HSE06 is 2.57 eV, and without phonons nothing is absorbed between the two.", "The transition across r²SCAN's least direct gap, at a point near k = (0, 0.29, 0.14), is forbidden or nearly so: its Kane energy 2|p|²/m is under 0.01 eV. The first transition at that point whose mean Kane energy is 1 eV or more lies 2.72 eV higher.", "Some polarisation reaches 1 per μm at 2.75 eV, and at 2.90 eV all of them do, a spread of 0.15 eV. By axis, it is first reached at 2.75 eV across c and 2.90 eV along c.", "Up to 10 eV, the mean ε₂, smoothed by 0.1 eV, has a peak of 12 at 4.8 eV.", "The mean index rises by 0.1922 from 656 to 486 nm, for an Abbe number of 9.2, which doesn't count, since the crystal absorbs at or near those wavelengths.", "Sunlight (AM1.5G) offers 5.4 mA/cm² above the band gap of 2.57 eV, of which a film 500 nm thick on a mirror, with no reflection at its front, absorbs 3.1 by direct transitions. With only the radiative loss of a perfect absorber with that gap, a film's efficiency would be 6.5%.", "The remaining notes are on the crystal's structure and ground state.", "Learned potentials relaxed some other structures of this formula and put them higher, and DFT didn't calculate them, so one may still be lower."]}, "run_times": {"this_property": ["HSE06 single point with band energies (13 atoms, 108 k-points, bands at 3 k-points): 28 s on 16 vCPUs (Intel Xeon).", "r²SCAN single point with independent-particle optics (13 atoms, 5×5×5 k-mesh, 123 bands, k·p interpolation between the k-points): 39 s on 4 vCPUs (Intel Xeon).", "r²SCAN single point with independent-particle optics (13 atoms, 5×5×5 k-mesh, 1 k-point for the optics, 32 empty bands): 12 s on 4 vCPUs (Intel Xeon).", "Together these used 11 vCPU-minutes."]}}